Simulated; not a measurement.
{"formula": "GaAl3O6", "space_group": "P-1", "property": "effective masses", "method": {"name": "r²SCAN without spin–orbit coupling or phonons, as the bare bands' conductivity masses, averaged over each edge's carriers at 300 K", "program": "The DFT code and BoltzTraP2 26.3.1", "known_error": "We have no test on bands as narrow as its holes', whose masses depend strongly on the functional, and whose real carriers often hop as small polarons, while in our tests the electrons' masses of 12 semiconductors were 8% off HSE06's."}, "notes": ["A carrier's mass is the harmonic mean over directions.", "The distance to the next band is the least at one k-point, among the states within 0.1 eV of the edge.", "Coordinates of k are in the reciprocal axes of the conventional cell.", "The remaining notes are on the crystal's structure and ground state.", "The gap in r²SCAN is typically 20 to 30% too narrow, by our tests."], "structure": {"cell": {"a": 5.67, "b": 5.864, "c": 6.13, "alpha": 76.17, "beta": 76.28, "gamma": 89.99}, "sites": [["Ga", "2i", 0.2041, 0.2051, 0.181], ["Al", "2i", 0.2035, 0.7043, 0.1822], ["Al", "2i", 0.3173, 0.0799, 0.6822], ["Al", "2i", 0.3179, 0.579, 0.6813], ["O", "2i", 0.1093, 0.3299, 0.6803], ["O", "2i", 0.1165, 0.8329, 0.6678], ["O", "2i", 0.2577, 0.5078, 0.003], ["O", "2i", 0.2586, 0.9907, 0.0034], ["O", "2i", 0.433, 0.6613, 0.3453], ["O", "2i", 0.4389, 0.1643, 0.3518]], "relaxed_in": "r²SCAN", "starting_structure": "an ordered model of a disordered alloy, made by putting other elements into a structure from the Materials Project or the Crystallography Open Database and relaxing it with the learned potential PET-OMat"}, "values": {"electron_mass_mₑ": 0.39, "electron_masses_by_direction_mₑ": {"at 15° from a": 0.36, "at 18° from the normal to the ac plane": 0.39, "at 31° from c": 0.4}, "electron_density_of_states_mass_mₑ": 0.38, "effective_density_of_conduction_states_at_300_K_per_cm3": 5.9e+18, "conduction_bottom_at": "Γ", "distance_to_the_next_conduction_band_eV": 2.21, "hole_mass_mₑ": 3.4, "hole_masses_by_direction_mₑ": {"at 30° from c": 2.5, "at 27° from the normal to the bc plane": 3.0, "at 2° from b": 6.5}, "hole_density_of_states_mass_mₑ": 4.2, "effective_density_of_valence_states_at_300_K_per_cm3": 2.2e+20, "valence_top_at": "zone-boundary point k = (0.5, 0, 0.5)", "distance_to_the_next_valence_band_eV": 0.34}, "ground_state": {"method": "r²SCAN", "program": "dft", "energy_above_hull_meV_per_atom": 12, "magnetic_order": "none"}, "run_times": {"this_property": ["r²SCAN single point with band energies, 5 runs (20 atoms, 48 k-points): from 7 s (bands at 265 k-points) to 12 s (bands at 308 k-points) on 16 vCPUs (AMD EPYC), summing to 47 s.", "BoltzTraP2, band interpolation and Boltzmann transport (20 atoms, 4 bands, 674 irreducible k-points): 13 s on 4 vCPUs (AMD EPYC).", "Together these used 13 vCPU-minutes."]}}